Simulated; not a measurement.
{"formula": "SrBi3", "space_group": "Immm", "property": "orbital make-up of the electronic states", "method": {"name": "r²SCAN+rVV10, with Löwdin's projections of the states", "program": "our DFT code", "known_error": "In our tests on 61 crystals, our DFT code and VASP agreed within 0.05 eV on a centre and 1 point on a share nine times in ten, but another choice of orbitals often changes a share by 10 to 60% of itself, and typically moves a centre by 0.1 eV, or by 0.3 for an early metal's d and 0.7 for a metal's p."}, "notes": ["Our DFT code projects the states on free atoms' orbitals, made orthogonal by Löwdin's method, and our own script averages over energy, so counts and shares are approximate.", "A shell's centre is the mean energy of the middle 80% of its filled states, over all its element's atoms, and its marks are the means around their 10% and 90% points. Its count includes its share of the bonds, so a formally empty shell has one too.", "Energies are from the Fermi level, and states are counted down to −17 eV. A shell may have gaps between its marks, so its centre is a mean and needn't be a level. Weight in a distant band can pull a mark far out, and the centre too.", "Densities of states are of both spins, and are converged to about 5%, except beside narrow peaks and in dips. Those at the Fermi level are averaged over about 0.1 eV, so beside a steep edge they take in its tail.", "The rest of the states lies in shells that aren't named, such as most elements' outer s, or in no orbital, as between the atoms. Most metals' empty p shells aren't projected on, so their neighbours' counts and shares take in part of that weight.", "The empty d shell of Sr is projected on for the shares, and not for the counts.", "The d shell of Sr is wide enough to take in part of the neighbours' states, so its weight at the Fermi level can be too high.", "These states are calculated without spin–orbit coupling, which would split Bi 6p."], "caution": "The crystal's structure or ground state is in some doubt; see the notes after the results.", "values": {"filled_shells": {"Bi 6s": {"electrons_per_atom": 1.9, "centre_eV": -10.77, "lower_mark_eV": -12.3, "upper_mark_eV": -7.0}, "Bi 6p": {"electrons_per_atom": 3.5, "centre_eV": -2.41, "lower_mark_eV": -5.4, "upper_mark_eV": -0.6}}, "states_at_the_fermi_level_per_eV_per_atom": 0.49, "mean_states_per_eV_per_atom_in_ranges_from_the_fermi_level": {"−1.5 to 0 eV": 0.61, "−0.3 to 0 eV": 0.5, "0 to 0.3 eV": 0.53, "0 to 1.5 eV": 0.53}, "shares_at_the_fermi_level_percent": {"Bi 6p": 79, "Sr 4d": 13, "Bi 6s": 4, "the rest": 4}, "states_at_the_fermi_level_per_eV_per_atom_of_its_element": {"Sr 4d": 0.26, "Bi 6s": 0.029, "Bi 6p": 0.52}}, "structure": {"cell": {"a": 4.31, "b": 5.348, "c": 11.203}, "sites": [["Sr", "2a", 0, 0, 0], ["Bi", "2c", 0.5, 0.5, 0], ["Bi", "4j", 0.5, 0, 0.2727]], "relaxed_in": "r²SCAN+rVV10", "starting_structure": "a calculated one from the Alexandria database"}, "ground_state": {"method": "r²SCAN+rVV10", "program": "our DFT code", "energy_above_hull_meV_per_atom": 76, "magnetic_order": "none"}, "notes_on_the_results": {"notes": ["Within 1.5 eV of the Fermi level the density of states, per eV and atom and averaged over about 0.1 eV, is highest (0.75) at −0.95 eV. Within 1.5 eV of the Fermi level it is lowest (0.41) at +0.75 eV.", "The remaining notes are on the crystal's structure and ground state.", "Another structure of this formula, one from the Materials Project in space group Pm-3m, lies 41 meV per atom below the crystal.", "Spin–orbit coupling takes the ground state's density of states at the Fermi level from 0.49 to 0.62 per eV per atom."]}, "run_times": {"this_property": ["Our DFT code, r²SCAN+rVV10 single point with density of states, 2 runs (4 atoms, 9×9×9 k-mesh, 16×16×16 k-mesh for the density of states): 28 to 34 s each on 16 vCPUs (Intel Xeon).", "Of these, the runs added for the analysis of the shells (methods run: r²SCAN+rVV10) used 7.5 vCPU-minutes.", "Of these, the runs added for the analysis of the Fermi level (methods run: r²SCAN+rVV10) used 9.1 vCPU-minutes.", "A calculation may also rest on runs that weren't added for it."]}}